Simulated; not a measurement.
{"formula": "CaTe", "space_group": "Fm-3m", "property": "relaxed structure and ground state", "method": {"name": "r²SCAN", "program": "VASP 6.6.1", "in_general": "The crystal is relaxed with density functional theory in VASP, a plane-wave PAW code, using r²SCAN, a meta-GGA functional, with spin. DFT starts from a learned potential's guess (PET-MAD or PET-OMat) where that lies near the starting structure, and from the starting structure too where the guess goes far. A few collinear magnetic orders are tried wherever a moment survives, and the relaxation keeps the starting symmetry unless such an order lowers it. All this is at 0 K, for perfectly ordered crystals, without zero-point energy, spin–orbit coupling, a Hubbard U or long-range dispersion forces. VASP gives the energies, forces and stresses, and our own optimiser moves the atoms and the cell, with the stress corrected for the finite cutoff.", "caveats": ["Spin–orbit coupling, which is left out, may narrow this gap. In our tests on 257 tellurides, pooled over methods from PBE and r²SCAN to hybrids and G₀W₀, it took 0.2 eV off the gap in the median, and up to 0.6."]}, "values": {"volume_Å3_per_atom": 32.54, "density_g_per_cm3": 4.28, "formation_energy_eV_per_atom": -1.924, "cohesive_energy_eV_per_atom": 4.1, "band_gap_eV": 1.96, "least_direct_gap_eV": 3.06, "magnetic_order": "none"}, "structure": {"cell": {"a": 6.385}, "sites": [["Ca", "4a", 0, 0, 0], ["Te", "4b", 0.5, 0.5, 0.5]], "relaxed_in": "r²SCAN", "starting_structure": "a measured one from the Crystallography Open Database", "before_relaxation": {"space_group": "Fm-3m", "cell": {"a": 6.345}, "sites": [["Ca", "4a", 0, 0, 0], ["Te", "4b", 0.5, 0.5, 0.5]]}}, "measured": ["Measured at an unlisted temperature: a = 6.345 Å (Wyckoff, Crystal Structures, volume 1, 1963; COD 9008608). The relaxed volume is 1.9% larger."], "notes_on_the_results": {"notes": ["Relaxed CaTe: space group Fm-3m, 2 atoms in the primitive cell, 32.54 Å³ per atom, 4.28 g/cm³", "Neighbours: Ca has 6 Te at 3.19 Å [CaTe₆ octahedron]. Te has 6 Ca at 3.19 Å.", "Formation energy: −1.924 eV per atom, from fcc Ca (space group Fm-3m) and trigonal Te (space group P3_121).", "Magnetism: no moments survive from a start with parallel spins.", "Band gap (r²SCAN): 1.96 eV, indirect, from Γ to X. The least direct gap is 3.06 eV, at X. Spin–orbit coupling, which is left out, may narrow this gap. In our tests on 257 tellurides, pooled over methods from PBE and r²SCAN to hybrids and G₀W₀, it took 0.2 eV off the gap in the median, and up to 0.6."]}, "run_times": {"this_calculation": ["VASP, r²SCAN single point, 2 runs (2 atoms): 17 s (4×4×4 k-mesh, spin-polarised, light settings) and 20 s (7×7×7 k-mesh) on 4 vCPUs (AMD EPYC).", "The learned potential PET-OMat, finite-difference Hessian to precondition DFT's relaxation (2 atoms): 10 s on 4 vCPUs (Intel Xeon).", "VASP, r²SCAN relaxation (2 atoms, 4×4×4 k-mesh, 3 steps): 36 s on 4 vCPUs (AMD EPYC).", "VASP, r²SCAN single point with band energies (2 atoms, 5×5×5 k-mesh, bands at 91 k-points): 53 s on 4 vCPUs (AMD EPYC).", "Together these used 9.1 vCPU-minutes."]}}